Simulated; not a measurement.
{"formula": "La7Sn", "space_group": "Fm-3m", "property": "optical response and colour of a metal", "method": {"name": "r²SCAN", "program": "dft", "known_error": "In our tests on 21 metals, its reflectance near 633 nm missed the measured one by 4 percentage points in the median, but by 19 to 28 in copper, TiN and AuAl₂, and in an earlier test by 38 in VN."}, "notes": ["The spectrum is that of independent particles, without local fields or spin–orbit coupling. The free electrons' damping isn't calculated, but taken as 0.1 eV. The transitions between bands are smeared by 0.1 eV, and their lifetimes, which would smooth peaks and dips, are left out.", "A reflectance is a flat surface's at normal incidence, and the colour is that of its mirror reflection in daylight. They and ε are means over polarisations. The film is free-standing and has that mean ε, and the sunlight is AM1.5G. The sphere is far smaller than the wavelength, and a value for a range is a mean over photon energy. The dip is the lowest clear local minimum from 390 to 750 nm, and its place is only rough.", "r²SCAN misplaces the f levels of La, so the transitions from or to them are unreliable.", "The lowest plasmon is taken as the first energy at which ε₁ rises through zero with an ε₂ under 2, or under 5 if that zero is sharp. The strongest peak of energy loss can lie far higher. Over 8 eV ε₁ often grazes zero, so the plasmon can be many eV wide, and another zero could have counted. Its energy hasn't been tested against measurement."], "structure": {"cell": {"a": 10.271}, "sites": [["La", "4a", 0, 0, 0], ["La", "24d", 0, 0.25, 0.25], ["Sn", "4b", 0.5, 0.5, 0.5]], "relaxed_in": "r²SCAN", "starting_structure": "a calculated one from the Alexandria database"}, "values": {"unscreened_plasma_energy_of_free_electrons_eV": 3.13, "lowest_plasmon_eV": 9.36, "interband_onset_eV": null, "reflectance_percent": {"450 nm": 65, "550 nm": 71, "633 nm": 67, "650 nm": 67}, "permittivity_at_633_nm": {"ε1": -11, "ε2": 20}, "dip_in_reflectance": {"wavelength_nm": 630, "reflectance_percent": 67}, "interband_ε2": {"0.5 eV": 154, "0.75 eV": 97, "1 eV": 64, "1.25 eV": 33, "1.5 eV": 26, "2 eV": 20, "3 eV": 9.1, "5 eV": 6.8}, "plasmonic_quality_−ε1/ε2_at_633_nm": 0.56, "colour_CIELAB": {"L*": 87, "a*": -5, "b*": 4, "C*": 6}, "sunlight_absorbed_by_an_opaque_piece_percent": 27, "daylight_through_a_10_nm_film_percent": 21, "absorption_of_a_small_sphere_in_water_um2_per_um3": {"400 to 700 nm": 17, "700 to 1350 nm": 3.3}, "mean_interband_ε2_from_800_to_2500_nm": 67}, "ground_state": {"method": "r²SCAN", "program": "dft", "energy_above_hull_meV_per_atom": 56, "magnetic_order": "none"}, "notes_on_the_results": {"notes": ["With the transitions between bands, the lowest plasmon lies at 9.36 eV, where the mean ε₁ rises through zero and ε₂, with the free electrons' part, is 0.59.", "Up to 8 eV, the mean ε₂ of the transitions between bands has a local peak of 6.8 at 5.0 eV. It is already over 1 at 0.3 eV, the lowest energy that is looked at, so no onset is given. A clear window, in which it stays under 1 just above the plasmon, is looked for only where the plasmon lies under 5 eV.", "Between 0.5 and 5 eV, a small sphere of it in water absorbs with its most prominent peak at 4.66 eV, where its cross-section for each volume is 97 μm² per μm³ and ε is −3.3 + 5.1i. The sphere's plasmon needs ε₁ near −3.5 and a small ε₂."]}, "run_times": {"this_property": ["r²SCAN single point with independent-particle optics (8 atoms, 6×6×6 k-mesh, 204 bands, k·p interpolation between the k-points): 66 s on 4 vCPUs (AMD EPYC)."]}}